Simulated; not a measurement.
{"formula": "Ti3Al5", "space_group": "Pmmm", "property": "relaxed structure and formation energy", "method": {"name": "r²SCAN", "program": "dft", "known_error": "On alloys and other crystals with few anions or none in our tests, it missed measured formation enthalpies by 0.05 eV per atom and volumes by 1.5% on average. Its competing phases and elements may have used any of our builds. Put on one zero, their energies agreed within 0.13 meV per atom in nine of ten, but about one magnetic run in fifty ended in another state."}, "notes": ["A learned potential took the relaxation's first steps, and DFT finished it. No distortion of lower symmetry was looked for, except any that an order of spins or orbitals brings, so the crystal may be unstable against one.", "The hull is built from a list of measured and predicted phases of these elements, in the same method. Most of those were relaxed by a learned potential and then loosely by DFT, which in a few left the potential's cell as it was.", "In our tests the cohesive energies of 22 transition metals missed by 0.4 eV per atom on average, and a compound carries its elements' errors in proportion.", "The states at the Fermi level are averaged over about 0.1 eV.", "A label such as Ti1 counts that element's sites, in the structure's order.", "The formation energy is relative to ω-Ti (lower in r²SCAN than its usual form) and fcc Al.", "The relaxed crystal is itself among the listed phases, one from the Materials Project."], "values": {"formation_energy_eV_per_atom": -0.45, "energy_above_hull_meV_per_atom": 14, "cohesive_energy_eV_per_atom": 4.45, "band_gap_eV": 0.0, "states_at_fermi_level_per_eV_per_atom": 0.52, "unenhanced_sommerfeld_coefficient_mJ_per_K2_per_mol_of_atoms": 1.23, "density_g_per_cm3": 3.65, "volume_Å3_per_atom": 15.83, "magnetic_order": "none", "dimensions_of_bonding": 3, "is_polar": false, "nearest_neighbours_Å": {"Ti–Al": 2.72, "Al–Al": 2.76}, "neighbours": {"Ti1": "8 Al (4 at 2.80 and 4 at 2.81 Å) and 4 Ti at 2.90 Å [cuboctahedron]", "Ti2": "10 Al at 2.72 to 2.94 Å and 2 Ti at 2.90 Å [cuboctahedron]", "Al1": "4 Ti at 2.72 Å and 8 Al (4 at 2.80 and 4 at 2.89 Å) [cuboctahedron]", "Al2": "4 Al at 2.76 Å and 8 Ti (4 at 2.80 and 4 at 2.94 Å) [cuboctahedron]", "Al3": "4 Ti at 2.76 Å and 8 Al (4 at 2.80 and 4 at 2.85 Å) [cuboctahedron]", "Al4": "6 Al (2 at 2.76, 2 at 2.85 and 2 at 2.89 Å) and 6 Ti at 2.81 Å [cuboctahedron]"}, "lowest_mixture_of_other_formulas": [{"formula": "TiAl2", "space_group": "I4_1/amd", "share_of_atoms": 0.75, "formation_energy_eV_per_atom": -0.471, "structure_is_from": "the Materials Project"}, {"formula": "TiAl", "space_group": "P4/mmm", "share_of_atoms": 0.25, "formation_energy_eV_per_atom": -0.444, "structure_is_from": "the Materials Project"}], "energy_above_that_mixture_meV_per_atom": 14}, "structure": {"cell": {"a": 3.901, "b": 4.02, "c": 8.078}, "sites": [["Ti", "1a", 0, 0, 0], ["Ti", "2s", 0.5, 0, 0.2652], ["Al", "1c", 0, 0, 0.5], ["Al", "1f", 0.5, 0.5, 0], ["Al", "1h", 0.5, 0.5, 0.5], ["Al", "2r", 0, 0.5, 0.2423]], "relaxed_in": "r²SCAN", "before_relaxation": {"source": "a calculated one from the Materials Project", "space_group": "Pmmm", "cell": {"a": 3.901, "b": 4.014, "c": 8.083}, "sites": [["Ti", "1a", 0, 0, 0], ["Ti", "2s", 0.5, 0, 0.2651], ["Al", "1c", 0, 0, 0.5], ["Al", "1f", 0.5, 0.5, 0], ["Al", "1h", 0.5, 0.5, 0.5], ["Al", "2r", 0, 0.5, 0.2422]]}}, "notes_on_the_results": {"notes": ["Another structure of this formula, one from Alexandria in space group I4/mmm, lies 6 meV per atom below the crystal. That structure has a formation energy of −0.456 eV per atom and 15.8 Å³ per atom, and is listed with 8 atoms in its primitive cell. On its own mesh of k-points, that structure's gap is zero in r²SCAN.", "No lower state came from starting with parallel or opposed spins. The first, coarse run had moments, which died in the relaxation."]}, "run_times": {"relaxation_and_ground_state": ["The learned potential PET-MAD, first guess at the structure, which DFT may not use (8 atoms): 16 s on 4 vCPUs (AMD EPYC).", "r²SCAN single point, 14 runs: from 4 s (8 atoms, 252 k-points, light settings) to 51 s (16 atoms, 140 k-points, spin-polarised, light settings) on 4 vCPUs, summing to 3.4 min.", "r²SCAN relaxation, 2 runs (8 atoms, 294 k-points, spin-polarised, 5 steps): 7 to 14 s each on 16 vCPUs (AMD EPYC).", "r²SCAN relaxation (8 atoms, 700 k-points, 4 steps): 13 s on 4 vCPUs (Intel Xeon 6975P-C).", "r²SCAN single point with band energies (8 atoms, 360 k-points, bands at 296 k-points): 16 s on 4 vCPUs (Intel Xeon Platinum 8488C).", "Together these used 22 vCPU-minutes."]}}